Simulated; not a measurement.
{"conductor": "W (bcc)", "boundary": "Σ51 (1 1 10)[1-10] symmetric tilt boundary", "disorientation_deg": 16.1, "series": ["The resistance of grain boundaries in W (bcc): symmetric tilt about [1-10]", "The resistance of the Σ51 (1 1 10)[1-10] symmetric tilt boundary in cubic conductors"], "method": "Landauer transmission at zero bias between two semi-infinite perfect crystals, from plane-wave PAW DFT in our DFT code, in r²SCAN, PBEsol, LAK (the meta-GGA of Lebeda, Aschebrock and Kümmel) and PBEsol+SOC (with spin–orbit coupling), all on one structure. The junction's potential comes from a slab of 348 atoms, with about 15 Å or more of each crystal, k-points that span 38 Å or more, a Gaussian smearing of 0.1 eV and no search for lower electronic states. Each crystal's potential comes from a bulk run of its own. The plane waves fade out smoothly around 330 eV in r²SCAN, 330 eV in PBEsol, 570 eV in LAK and 330 eV in PBEsol+SOC. The conductance per area, G, is averaged over the electrons' energies at 300 K, with the atoms at rest, and is summed over 383 inequivalent k-points in r²SCAN, which the program refined. With G₁ and G₂ the perfect crystals' ballistic conductances, the specific resistance is 1/G − (1/G₁ + 1/G₂)/2, a formula that takes the arriving electrons' directions to be randomised. 1 fΩ m² is 10⁻¹⁵ Ω m². In r²SCAN, PBEsol, LAK and PBEsol+SOC we left out the program's second self-consistent run, at 300 K and on refined k-points.", "structure_found_by": "The clean boundary is flat, ordered and at 0 K. 1,001 trials on interatomic potentials, ranked by the learned potential PET-MAD, proposed its forms. r²SCAN relaxed the best in a periodic bicrystal, whose boundaries are about 13 Å apart, and this is the lowest that ended soundly, or the simplest that ties with it. It was then set between two perfect crystals at r²SCAN's lattice, which were held at the offset of that bicrystal's grains, and r²SCAN relaxed the 25 Å between them again, in a slab with about 7 Å or more of each.", "tests": "On 15 ordered grain boundaries in 11 conductors, 25 Å of each crystal in the slab changed the resistance by at most 0.5%. Relaxing a region about 10 Å thicker around each of those boundaries changed its resistance by at most 2%. As a second code, SIESTA with TBtrans repeated 200 of our smaller ordered boundaries in PBEsol, on the same structures and by the same formula. Of those, 95 had a guest, and 183 were drawn at random. It gave no result on 2 more. Our DFT code's whole resistance differed from SIESTA's by a median 1.3%, and by at most 20%.", "lab_check": "This method missed its lab check. As a share of what measured polycrystals show for each boundary crossed, which is itself uncertain by up to twofold, the median resistance of clean coincidence boundaries was about 90% in Al, 20% in Cu and 20% in Ni. Against less certain measurements it was about 50% in Au and 80% in Mo. Aluminium's coherent twin resisted 9 times as much as in its one measurement, in each of two programs. Earlier studies by this method missed too, as real boundaries in bulk metals resisted more than the calculated ones.", "results": {"r²SCAN": {"specific_resistance_fOhm_m2": 0.958, "conductance_per_fOhm_m2": 0.4781, "perfect_crystal's_ballistic_conductance_per_fOhm_m2": 0.882, "percent_of_channels_reflected": 45.8, "program's_estimate_of_the_k_sum's_error_in_the_conductance_percent": 0.8}, "PBEsol": {"specific_resistance_fOhm_m2": 0.901, "conductance_per_fOhm_m2": 0.516, "perfect_crystal's_ballistic_conductance_per_fOhm_m2": 0.964, "percent_of_channels_reflected": 46.5, "program's_estimate_of_the_k_sum's_error_in_the_conductance_percent": 0.8}, "LAK": {"specific_resistance_fOhm_m2": 1.06, "conductance_per_fOhm_m2": 0.4274, "perfect_crystal's_ballistic_conductance_per_fOhm_m2": 0.78, "percent_of_channels_reflected": 45.2, "program's_estimate_of_the_k_sum's_error_in_the_conductance_percent": 0.6}, "PBEsol+SOC": {"specific_resistance_fOhm_m2": 1.09, "conductance_per_fOhm_m2": 0.4316, "perfect_crystal's_ballistic_conductance_per_fOhm_m2": 0.814, "percent_of_channels_reflected": 47.0, "program's_estimate_of_the_k_sum's_error_in_the_conductance_percent": 0.7}}, "range_across_methods_as_percent_of_their_mean": 18.8, "resistivity_that_one_such_boundary_across_a_line_every_10_nm_would_add_uOhm_cm": {"r²SCAN": 9.58, "PBEsol": 9.01, "LAK": 10.6, "PBEsol+SOC": 10.9}, "copper_calculated_likewise": {"boundary": "Σ5 (210)[001] symmetric tilt boundary", "specific_resistance_fOhm_m2": {"r²SCAN": 0.142, "PBEsol": 0.14, "LAK": 0.146}, "this_boundary's_over_that": {"r²SCAN": 6.7, "PBEsol": 6.4, "LAK": 7.3}}, "the_boundary": {"about": "In r²SCAN, for the clean boundary in the periodic bicrystal. A bond joins atoms within 3.83 Å. An atom is disturbed if its neighbours lie, as a root mean square, over a tenth of the shortest bond from their places in either grain.", "lattice_constants_A": [3.169, 3.169, 3.169], "energy_J_m2": 2.299, "excess_volume_A3_per_A2": 0.22, "repeat's_area_A2": 101.4, "the_boundary's_plane_is": "a mirror", "disturbed_atoms_per_nm2": 27.6, "net_bonds_missing_per_nm2": 6.9, "shortest_distances_A": {"bicrystal": {"W–W": 2.45}, "bulk": {"W–W": 2.74}}}, "its_electrons": {"method": "r²SCAN", "percent_reflected_at_0.15_eV_below_the_Fermi_level_at_it_and_0.15_eV_above": [45, 46, 48], "least_and_most_Bader_charge_e": {"between_the_crystals": {"W": [-0.08, 0.18]}, "in_the_lower_crystal": {"W": 0.0}}}, "structure": {"repeat_in_the_plane_A": [[8.9633, 0.0, 0.0], [4.4816, 11.3156, 0.0]], "lower_crystal": {"fills_the_heights_below_A": 0.425, "vectors_A": [[-4.4816, 0.0, 0.0], [0.0, -11.3156, 0.0], [2.2408, 2.2187, 0.3138]], "atoms_A": [["W", 10.084, 4.548, 6.23]]}, "atoms_between_A": [["W", 5.602, 9.878, 0.575], ["W", 10.084, 9.877, 0.576], ["W", 3.361, 0.777, 0.89], ["W", 7.844, 0.777, 0.89], ["W", 5.602, 2.995, 1.209], ["W", 10.084, 2.994, 1.209], ["W", 7.843, 5.211, 1.519], ["W", 3.361, 5.211, 1.519], ["W", 10.084, 7.429, 1.829], ["W", 5.602, 7.429, 1.83], ["W", 12.325, 9.654, 2.139], ["W", 7.842, 9.654, 2.139], ["W", 1.12, 0.56, 2.459], ["W", 5.602, 0.56, 2.457], ["W", 3.362, 2.775, 2.785], ["W", 7.842, 2.775, 2.785], ["W", 5.602, 4.99, 3.094], ["W", 10.084, 4.987, 3.095], ["W", 7.843, 7.207, 3.397], ["W", 3.361, 7.207, 3.397], ["W", 10.084, 9.433, 3.699], ["W", 5.602, 9.436, 3.702], ["W", 7.843, 0.342, 4.028], ["W", 3.361, 0.342, 4.028], ["W", 1.12, 2.552, 4.363], ["W", 5.602, 2.556, 4.36], ["W", 3.361, 4.762, 4.666], ["W", 7.843, 4.762, 4.666], ["W", 5.602, 6.982, 4.962], ["W", 10.084, 6.98, 4.961], ["W", 7.843, 9.214, 5.254], ["W", 12.325, 9.214, 5.254], ["W", 5.602, 0.124, 5.581], ["W", 1.12, 0.122, 5.6], ["W", 7.842, 2.333, 5.945], ["W", 3.362, 2.334, 5.944], ["W", 10.084, 4.528, 6.251], ["W", 5.602, 4.541, 6.247], ["W", 3.361, 6.753, 6.527], ["W", 7.843, 6.753, 6.527], ["W", 10.084, 8.993, 6.794], ["W", 5.602, 8.998, 6.806], ["W", 12.326, 11.229, 7.156], ["W", 7.841, 11.229, 7.156], ["W", 5.602, 2.123, 7.52], ["W", 1.12, 2.112, 7.544], ["W", 7.846, 4.305, 7.837], ["W", 3.358, 4.305, 7.837], ["W", 10.084, 6.507, 8.079], ["W", 5.602, 6.539, 8.089], ["W", 12.331, 8.769, 8.322], ["W", 7.836, 8.769, 8.322], ["W", 10.084, 11.023, 8.655], ["W", 5.602, 11.023, 8.737], ["W", 7.858, 1.919, 9.146], ["W", 3.346, 1.919, 9.146], ["W", 5.602, 4.107, 9.433], ["W", 10.084, 4.032, 9.485], ["W", 3.354, 6.282, 9.642], ["W", 7.85, 6.282, 9.642], ["W", 10.084, 8.532, 9.808], ["W", 5.602, 8.594, 9.871], ["W", 12.346, 10.842, 10.233], ["W", 7.822, 10.842, 10.232], ["W", 5.602, 1.761, 10.679], ["W", 1.12, 1.471, 11.084], ["W", 7.855, 3.867, 11.097], ["W", 3.35, 3.867, 11.097], ["W", 5.602, 6.103, 11.191], ["W", 10.084, 6.07, 11.196], ["W", 3.35, 8.352, 11.31], ["W", 7.854, 8.352, 11.31], ["W", 10.084, 10.609, 11.548], ["W", 4.284, 10.622, 12.773], ["W", 5.602, 8.238, 12.773], ["W", 10.084, 8.207, 12.773], ["W", 7.85, 6.008, 12.773], ["W", 3.355, 6.008, 12.773], ["W", 5.602, 3.785, 12.773], ["W", 10.084, 3.692, 12.773], ["W", 7.561, 1.566, 12.773], ["W", 3.644, 1.565, 12.773], ["W", 6.922, 10.622, 12.773], ["W", 10.084, 10.609, 13.998], ["W", 7.854, 8.352, 14.237], ["W", 3.35, 8.352, 14.237], ["W", 10.084, 6.07, 14.351], ["W", 5.602, 6.103, 14.356], ["W", 3.35, 3.867, 14.45], ["W", 7.855, 3.867, 14.45], ["W", 1.12, 1.471, 14.463], ["W", 5.602, 1.761, 14.867], ["W", 7.822, 10.842, 15.314], ["W", 12.346, 10.842, 15.314], ["W", 5.602, 8.594, 15.676], ["W", 10.084, 8.532, 15.739], ["W", 7.85, 6.282, 15.905], ["W", 3.354, 6.282, 15.905], ["W", 10.084, 4.032, 16.061], ["W", 5.602, 4.107, 16.113], ["W", 3.346, 1.919, 16.4], ["W", 7.858, 1.919, 16.4], ["W", 5.602, 11.023, 16.809], ["W", 10.084, 11.023, 16.892], ["W", 7.836, 8.769, 17.225], ["W", 12.331, 8.769, 17.225], ["W", 5.602, 6.539, 17.458], ["W", 10.084, 6.507, 17.467], ["W", 3.358, 4.305, 17.71], ["W", 7.846, 4.305, 17.71], ["W", 1.12, 2.112, 18.003], ["W", 5.602, 2.123, 18.027], ["W", 7.841, 11.229, 18.391], ["W", 12.326, 11.229, 18.391], ["W", 5.602, 8.998, 18.74], ["W", 10.084, 8.993, 18.752], ["W", 7.843, 6.753, 19.02], ["W", 3.361, 6.753, 19.02], ["W", 10.084, 4.528, 19.296], ["W", 5.602, 4.541, 19.3], ["W", 7.842, 2.333, 19.602], ["W", 3.362, 2.334, 19.602], ["W", 5.602, 0.124, 19.966], ["W", 1.12, 0.122, 19.947], ["W", 7.843, 9.214, 20.293], ["W", 12.325, 9.214, 20.293], ["W", 5.602, 6.982, 20.585], ["W", 10.084, 6.98, 20.586], ["W", 3.361, 4.762, 20.881], ["W", 7.843, 4.762, 20.881], ["W", 1.12, 2.552, 21.183], ["W", 5.602, 2.556, 21.186], ["W", 7.843, 0.342, 21.519], ["W", 3.361, 0.342, 21.519], ["W", 10.084, 9.433, 21.848], ["W", 5.602, 9.436, 21.845], ["W", 7.843, 7.207, 22.15], ["W", 3.361, 7.207, 22.15], ["W", 5.602, 4.99, 22.453], ["W", 10.084, 4.987, 22.452], ["W", 3.362, 2.775, 22.761], ["W", 7.842, 2.775, 22.761], ["W", 1.12, 0.56, 23.088], ["W", 5.602, 0.56, 23.089], ["W", 12.325, 9.654, 23.407], ["W", 7.842, 9.654, 23.407], ["W", 10.084, 7.429, 23.717], ["W", 5.602, 7.429, 23.717], ["W", 7.843, 5.211, 24.028], ["W", 3.361, 5.211, 24.028], ["W", 5.602, 2.995, 24.338], ["W", 10.084, 2.994, 24.338], ["W", 3.361, 0.777, 24.657], ["W", 7.844, 0.777, 24.657], ["W", 5.602, 9.878, 24.971], ["W", 10.084, 9.877, 24.97]], "upper_crystal": {"fills_the_heights_above_A": 25.122, "vectors_A": [[4.4816, 0.0, 0.0], [0.0, 11.3156, 0.0], [-2.2408, -2.2187, 0.3138]], "atoms_A": [["W", 3.361, 6.767, 19.003]]}}, "run_times": ["r²SCAN relaxation between two leads, in our DFT code (244 atoms): 35 s on one H100.", "r²SCAN transmission in our DFT code (348 atoms): 705 s on one H100.", "PBEsol transmission in our DFT code (348 atoms): 542 s on one H100.", "LAK transmission in our DFT code (348 atoms): 875 s on one H100.", "PBEsol+SOC transmission in our DFT code (348 atoms): 5,878 s on one H100."]}